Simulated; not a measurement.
{"formula": "YBiCu2O2S2", "space_group": "P4mm", "property": "relaxed structure and formation energy", "method": {"name": "r²SCAN", "program": "dft", "known_error": "On compounds other than oxides and halides in our tests, it missed measured formation enthalpies by 0.06 eV per atom and volumes by 1.6% on average. Its competing phases and elements may have used one too. Put on one zero, their energies agreed within 0.13 meV per atom in nine of ten, but about one magnetic run in fifty ended in another state."}, "notes": ["A learned potential took the relaxation's first steps, and DFT finished it. No distortion of lower symmetry was looked for, except any that an order of spins or orbitals brings, so the crystal may be unstable against one.", "The values with spin–orbit coupling rest on a further run, with no atom moved. All the others leave it out. In our tests on four compounds of Pb, formation energies lay 0.12 eV per atom below measured enthalpies on average without the coupling, and 0.03 below with it.", "The hull is built from a list of measured and predicted phases of these elements, in the same method. Most of those were relaxed by a learned potential and then loosely by DFT, which in a few left the potential's cell as it was.", "In our tests the cohesive energies of 22 transition metals missed by 0.4 eV per atom on average, and a compound carries its elements' errors in proportion.", "Without spin–orbit coupling, which lowers free atoms of Tl, Pb, Bi and Po, the cohesive energy is too high.", "A label such as S1 counts that element's sites, in the structure's order.", "Our list of phases has no other structure of this formula, so none was compared.", "r²SCAN binds monovalent Cu in oxides too weakly against divalent Cu and the metal, by about 0.1 eV for each Cu atom in our test against measurement. So it makes Cu₂O unstable against CuO and Cu, though the real one is stable.", "r²SCAN puts Cu's and Ag's filled d levels too high, so such a compound's gap is typically 0.6 to 1.1 eV too narrow, and can close.", "With spin–orbit coupling a gap in r²SCAN is usually too narrow, so it needn't be nearer the real one than the gap without."], "structure": {"cell": {"a": 3.826, "c": 8.506}, "sites": [["Y", "1a", 0, 0, 0], ["Bi", "1b", 0.5, 0.5, 0.285], ["Cu", "2c", 0.5, 0, 0.6555], ["O", "2c", 0.5, 0, 0.1411], ["S", "1a", 0, 0, 0.4923], ["S", "1b", 0.5, 0.5, 0.8301]], "relaxed_in": "r²SCAN", "before_relaxation": {"source": "a calculated one from the Open Quantum Materials Database", "space_group": "P4mm", "cell": {"a": 3.839, "c": 8.46}, "sites": [["Y", "1a", 0, 0, 0], ["Bi", "1b", 0.5, 0.5, 0.289], ["Cu", "2c", 0.5, 0, 0.6539], ["O", "2c", 0.5, 0, 0.1416], ["S", "1a", 0, 0, 0.4905], ["S", "1b", 0.5, 0.5, 0.829]]}}, "values": {"formation_energy_eV_per_atom": -1.508, "energy_above_hull_meV_per_atom": 25, "cohesive_energy_eV_per_atom": 4.73, "band_gap_eV": 1.1, "gap_is_direct": false, "least_direct_gap_eV": 1.13, "density_g_per_cm3": 6.95, "volume_Å3_per_atom": 15.57, "magnetic_order": "none", "formation_energy_with_spin_orbit_eV_per_atom": -1.452, "band_gap_with_spin_orbit_eV": 0.84, "least_direct_gap_with_spin_orbit_eV": 0.88, "dimensions_of_bonding": 3, "is_polar": true, "nearest_neighbours_Å": {"Y–O": 2.26, "Bi–O": 2.27, "Cu–S": 2.36}, "neighbours": {"Y": "4 O at 2.26 Å and 4 S at 3.07 Å", "Bi": "4 O at 2.27 Å and 4 S at 3.23 Å [1 more S at 3.87 Å]", "Cu": "4 S (2 at 2.36 and 2 at 2.42 Å) and 4 Cu at 2.71 Å [CuS₄ tetrahedron, angles 104 to 111°]", "O": "2 Y at 2.26 Å and 2 Bi at 2.27 Å", "S1": "4 Cu at 2.36 Å and 4 Bi at 3.23 Å", "S2": "4 Cu at 2.42 Å and 4 Y at 3.07 Å"}, "shortest_distances_of_other_pairs_Å": {"Y–Cu": 3.5, "Y–Bi": 3.63, "Bi–Cu": 3.69, "Y–Y": 3.83, "Bi–Bi": 3.83}, "lowest_mixture_of_other_formulas": [{"formula": "Y2O3", "space_group": "Ia-3", "share_of_atoms": 0.312, "formation_energy_eV_per_atom": -3.871, "structure_is_from": "the Materials Project"}, {"formula": "BiCuS2", "space_group": "Pnma", "share_of_atoms": 0.25, "formation_energy_eV_per_atom": -0.361, "structure_is_from": "the Materials Project"}, {"formula": "BiCuOS", "space_group": "P4/nmm", "share_of_atoms": 0.25, "formation_energy_eV_per_atom": -0.763, "structure_is_from": "OQMD"}, {"formula": "Cu3S2", "space_group": "P-42_1m", "share_of_atoms": 0.156, "formation_energy_eV_per_atom": -0.267, "structure_is_by_analogy": true}, {"formula": "Cu", "share_of_atoms": 0.031}], "energy_above_that_mixture_meV_per_atom": 25}, "notes_on_the_results": {"notes": ["Through its 4 O and 4 S, Y shares faces with 4 Y, edges with 4 Bi and 4 Cu, and corners with 4 Y and 8 Cu. Through its 4 O and 4 S, Bi shares faces with 4 Bi, edges with 4 Y and 4 Cu, and corners with 4 Bi and 8 Cu. Through its 4 S, Cu shares edges with 2 Y, 2 Bi and 4 Cu, and corners with 4 Y, 4 Bi and 4 Cu (Cu–S–Cu 104 to 108°).", "The strongest bonds, judged by their lengths, form layers, but the longer bonds between those, of which the shortest is Bi–S at 3.23 Å, add up to enough for the network to count as three-dimensional. They wouldn't if all were about 0.1 Å longer, so calling it three-dimensional says little about how firmly the layers hold.", "The formation energy is relative to hcp Y (ferromagnetic in r²SCAN, unlike the real metal; the moments lower that metal by about 40 meV per Y atom), rhombohedral Bi, fcc Cu, O₂ molecules and orthorhombic S₈.", "No moments survive from a start with parallel spins.", "The band gap is indirect, from a point near k = (0.13, 0.13, 0) to Z. The least direct gap lies at Z. Here k is in the reciprocal axes of the conventional cell."]}, "run_times": {"relaxation_and_ground_state": ["The learned potential PET-MAD, first guess at the structure, which DFT may not use (8 atoms): 13 s on 4 vCPUs (AMD EPYC).", "r²SCAN single point, 2 runs (8 atoms): 7 s (75 k-points) and 11 s (72 k-points, spin-polarised) on 4 vCPUs (AMD EPYC).", "r²SCAN relaxation, 2 runs (8 atoms, 6 steps): 13 s (72 k-points) and 35 s (294 k-points) on 4 vCPUs (AMD EPYC).", "r²SCAN single point with band energies, 2 runs (8 atoms, 72 k-points): 14 s (bands at 71 k-points) and 16 s (bands at 30 k-points) on 4 vCPUs (AMD EPYC).", "r²SCAN+SOC single point with band energies (8 atoms, 75 k-points, bands at 10 k-points): 19 s on 4 vCPUs (AMD EPYC).", "r²SCAN+SOC single point with band energies (8 atoms, 75 k-points, with a search for the band edges over many further k-points): 9 s on 16 vCPUs (AMD EPYC).", "Together these used 11 vCPU-minutes."]}}